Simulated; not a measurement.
{"formula": "Cs3Mo2Cl9", "space_group": "P6_3/mmc", "property": "band gap", "method": {"name": "HSE06, without phonons or spin–orbit coupling", "program": "dft", "known_error": "In our one test on a magnet of a 4d or 5d metal HSE06's gap was about 2 eV wider than the measured one, and in 44 magnetic insulators of 3d metals it missed by 0.7 eV on average."}, "notes": ["Whether the gap is direct is judged in the zone of the magnetic cell, which is twice as large as the crystal's primitive cell and folds its bands.", "Excitations within a partly filled d shell can absorb light far below this gap.", "An atomic sphere holds only a third to three quarters of a 4d or 5d ion's spin.", "The remaining notes are on the crystal's structure and ground state.", "r²SCAN+U+rVV10 can choose the wrong magnetic order, or give one to a crystal that really has none."], "caution": "The crystal's structure or ground state is in some doubt; see the notes after the results.", "values": {"band_gap_eV": 3.59, "gap_type": "indirect", "least_direct_gap_eV": 3.67, "sizes_of_the_largest_moments_within_atomic_spheres_μB": {"Mo": 1.98}}, "structure": {"cell": {"a": 7.224, "c": 18.09}, "sites": [["Cs", "2b", 0, 0, 0.25], ["Cs", "4f", "1/3", "2/3", 0.0744], ["Mo", "4f", "1/3", "2/3", 0.662], ["Cl", "6h", 0.5073, 0.0146, 0.25], ["Cl", "12k", 0.1724, 0.3448, 0.5891]], "relaxed_in": "r²SCAN+U+rVV10 (U = 2.7 eV on Mo)", "starting_structure": "a measured one from the Crystallography Open Database"}, "ground_state": {"method": "r²SCAN+U+rVV10", "program": "dft", "energy_above_hull_meV_per_atom": 0, "band_gap_eV": 3.63, "magnetic_order": "antiferromagnetic"}, "notes_on_the_results": {"notes": ["The remaining notes are on the crystal's structure and ground state.", "The gap in r²SCAN+U+rVV10 may be too narrow, but a U on Mo or W can also open a gap in a crystal that is really a metal.", "A U works against bonds between atoms of Mo or W, and favours moments in their place: in our tests with r²SCAN, it removed the pairs of MoO₂'s measured structure, and took the real La₂Mo₂O₇ from 9 to 67 meV per atom above the hull. Here such atoms have moments and lie near enough to bond, so those moments, the structure and any gap may be false, and the crystal may seem more stable than it is."]}, "run_times": {"this_property": ["HSE06 single point with band energies (56 atoms, 4 k-points, bands at 3 k-points, spin-polarised): 1.7 min on 32 vCPUs (AMD EPYC).", "PBEsol+U single point (56 atoms, 2 k-points, spin-polarised): 26 s on 4 vCPUs (AMD EPYC).", "HSE06 single point (56 atoms, 4 k-points, spin-polarised): 11 min on 32 vCPUs (AMD EPYC).", "Together these used 6.8 vCPU-hours."]}}